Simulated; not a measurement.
{"formula": "Ra2CdO2Cl2", "space_group": "C2/m", "property": "relaxed structure and formation energy", "method": {"name": "r²SCAN+rVV10", "program": "dft", "known_error": "On compounds with a large volume per atom in our tests, it missed measured formation enthalpies by 0.06 eV per atom and volumes by 1.7% on average."}, "notes": ["A learned potential took the relaxation's first steps, and DFT finished it. No distortion of lower symmetry was looked for, except any that an order of spins or orbitals brings, so the crystal may be unstable against one.", "The values with spin–orbit coupling rest on a further run, with no atom moved. All the others leave it out.", "The hull is built from a list of measured and predicted phases of these elements, in the same method. Most of those were relaxed by a learned potential and then loosely by DFT, which in a few left the potential's cell as it was.", "The formation energy is relative to bcc Ra, hcp Cd, O₂ molecules and Cl₂ molecules.", "Our list of phases has no other structure of this formula, so none was compared.", "Nearly all the compounds of Ra from which the hull is built are copies of like elements' compounds, so a missing competing phase is likelier than usual.", "Radium has no stable isotope, so this crystal is radioactive.", "The gap in r²SCAN+rVV10 is typically 20 to 30% too narrow, by our tests."], "structure": {"cell": {"a": 12.358, "b": 4.261, "c": 7.819, "beta": 120.85}, "sites": [["Ra", "4i", 0.1905, 0, 0.7403], ["Cd", "2a", 0, 0, 0], ["O", "4i", 0.1812, 0, 0.0716], ["Cl", "4i", 0.4394, 0, 0.6684]], "relaxed_in": "r²SCAN+rVV10", "before_relaxation": {"source": "a guess, made by putting other elements into another crystal's structure, with its cell estimated from like compounds, by learned potentials and a fit to DFT's volumes", "space_group": "C2/m", "cell": {"a": 12.457, "b": 4.389, "c": 7.481, "beta": 118.19}, "sites": [["Ra", "4i", 0.2009, 0, 0.7376], ["Cd", "2a", 0, 0, 0], ["O", "4i", 0.183, 0, 0.077], ["Cl", "4i", 0.4552, 0, 0.6869]]}}, "values": {"formation_energy_eV_per_atom": -2.414, "energy_above_hull_meV_per_atom": 23, "cohesive_energy_eV_per_atom": 4.27, "band_gap_eV": 3.52, "gap_is_direct": false, "least_direct_gap_eV": 3.83, "density_g_per_cm3": 6.27, "volume_Å3_per_atom": 25.25, "magnetic_order": "none", "formation_energy_with_spin_orbit_eV_per_atom": -2.414, "band_gap_with_spin_orbit_eV": 3.46, "least_direct_gap_with_spin_orbit_eV": 3.72, "dimensions_of_bonding": 3, "is_polar": false, "nearest_neighbours_Å": {"Cd–O": 2.01, "Ra–O": 2.61, "Cd–Cl": 3.14}, "neighbours": {"Ra": "3 O (2 at 2.61 and 1 at 2.65 Å) and 5 Cl (1 at 3.40, 2 at 3.47 and 2 at 3.56 Å)", "Cd": "2 O at 2.01 Å (180° apart) and 4 Cl at 3.14 Å", "O": "1 Cd at 2.01 Å and 3 Ra (2 at 2.61 and 1 at 2.65 Å)", "Cl": "2 Cd at 3.14 Å and 5 Ra (1 at 3.40, 2 at 3.47 and 2 at 3.56 Å)"}, "shortest_distances_of_other_pairs_Å": {"Ra–Cd": 3.82}, "lowest_mixture_of_other_formulas": [{"formula": "Ra4OCl6", "space_group": "P6_3mc", "share_of_atoms": 0.524, "formation_energy_eV_per_atom": -2.956, "structure_is_by_analogy": true}, {"formula": "RaCdO2", "space_group": "Pnma", "share_of_atoms": 0.381, "formation_energy_eV_per_atom": -2.006, "structure_is_by_analogy": true}, {"formula": "CdO", "space_group": "Fm-3m", "share_of_atoms": 0.095, "formation_energy_eV_per_atom": -1.313, "structure_is_from": "the Materials Project"}], "energy_above_that_mixture_meV_per_atom": 23}, "notes_on_the_results": {"notes": ["Through its 3 O and 5 Cl, Ra shares faces with 3 Ra and 1 Cd, edges with 6 Ra and 3 Cd, and corners with 4 Ra and 4 Cd. Through its 2 O and 4 Cl, Cd shares faces with 2 Ra, edges with 6 Ra and 2 Cd, and corners with 8 Ra.", "The relaxed crystal is itself among the listed phases, one built by analogy with a form of Ba₂CdO₂Cl₂.", "No moments survive from a start with parallel spins.", "The band gap is indirect, from the zone-boundary point k = (0.5, 0.5, 0) to Γ. The least direct gap lies at Γ. Here k is in the reciprocal axes of the conventional cell."]}, "run_times": {"relaxation_and_ground_state": ["The learned potential PET-MAD, first guess at the structure, which DFT may not use (7 atoms): 10 s on 4 vCPUs (AMD EPYC).", "r²SCAN+rVV10 single point, 3 runs (7 atoms): from 16 s (36 k-points) to 51 s (60 k-points, spin-polarised) on 4 vCPUs (Intel Xeon), summing to 1.7 min.", "r²SCAN+rVV10 relaxation, 2 runs (7 atoms, 60 k-points): 42 s (2 steps) and 3.0 min (10 steps) on 4 vCPUs (Intel Xeon).", "r²SCAN+rVV10 single point with band energies, 2 runs (7 atoms, 60 k-points): 32 s (bands at 42 k-points) and 40 s (bands at 106 k-points) on 4 vCPUs (Intel Xeon).", "r²SCAN+rVV10+SOC single point with band energies (7 atoms, 36 k-points, bands at 12 k-points): 31 s on 16 vCPUs (Intel Xeon).", "Together these used 35 vCPU-minutes."]}}